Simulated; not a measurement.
{"material": "amorphous SiO₂/largely crystalline HfO₂ with an oxide layer of Bi, at 3.6×10¹⁴ cations/cm²", "family": "thinner and thicker dipole layers between amorphous silica and largely crystalline hafnia", "design": {"dopant": "Bi", "codopant": null, "share": 50, "cations": 4}, "added_cations_1e14_per_cm2": {"Bi": 3.63}, "method": "Learned potentials made this structure. NEP89 quenched the two films, and PET-MAD relaxed them, and then, with every mass set to 25 u, melted the middle of the stack at 5000 K, held it at 3200 K for 4.5 ps, cooled it to 1400 K in 9 ps and then to 100 K, and relaxed it. r²SCAN at 500 eV (PAW, Γ point, dipole correction) then relaxed it for up to 12 steps, towards 0.12 eV/Å. Atoms tagged 0 stayed where the potentials put them, and those tagged 2 moved as one body. The undoped stacks' and crystalline oxides' values were calculated beforehand in the DFT code, with the same PAW files. A threshold shift is the vacuum step of a blank, which is the same stack with a layer of HfO₂, less this stack's. The blank's layer has as many cations as this one. What HSE06 adds to the blank is taken from a blank with eight. No cell was tested for whether bonds still join the silica to the hafnia.", "check_against_measurements": "At this dose the method failed its check. With La, Al and Y, mean shifts from the blank were 0.165 V off, where predicting no shift gives 0.166, though the three came out in the measured order. From the stack with no layer, which wasn't the check's zero, they were 0.05 V off. The measured values were interpolated or scaled from other doses, and the other elements and quantities are unchecked at this one. No measured shift was compared for Bi.", "limits": "There is no silicon channel, gate metal or fixed charge, and the layer was put at the interface by hand. The potentials have no explicit long-range electrostatics. PET-MAD's energies favour large dipoles more than r²SCAN's do, so it probably exaggerates differences between layers. The slab's free faces can set its gap. The melt's height is fixed by an assumed volume for each oxide, which the added thickness mostly repeats.", "note": "This is one small glass. Its step scatters from glass to glass by 0.6 to 1.2 V, depending on the layer, so only the mean of many is a prediction. A state's shares are as the DFT code divides it among the atoms, and another division would give other shares.", "zero_of_the_shifts": "The blank only adds HfO₂ to HfO₂, which should shift nothing, yet its vacuum step lies 0.21 ± 0.05 V from that of the stack with no layer, for an unknown cause. So the zero of these shifts is unsure by about that much, and those from the blank were mostly more negative than the measured ones.", "threshold_shift_of_all_cells_V": {"mean": -0.483, "standard_error": 0.069, "cells": 128, "mean_from_the_stack_with_no_layer": -0.269}, "r2SCAN": {"vacuum_step_hafnia_less_silica_eV": -0.126, "slab_gap_eV": 3.797, "highest_filled_state_shares": {"Si": 0.0, "O": 0.96, "Hf": 0.04, "Bi": 0.0}, "lowest_empty_state_shares": {"Si": 0.02, "O": 0.43, "Hf": 0.12, "Bi": 0.43}, "threshold_shift_V": -1.699, "largest_force_left_eV_per_angstrom": 0.069, "dopants": {"Bi": {"effective_coordination_number": 3.81, "oxygen_bond_angstrom": 2.191, "share_of_its_oxygens_on_Si": 0.4, "share_of_its_oxygens_on_Hf": 0.87}}, "Si_O_Si_bridges": 41, "oxygens_on_one_Si": 14, "O_O_bonds": 0}, "structure_from_the_learned_potentials": {"cell_angstrom": [10.5, 10.5, 28.0], "elements": "Si O Si O O O O O O Si O O Si O O O Si O O O Si O O O Si O O O O O Si O Si Si Si Si Si Si O O O O O Si Si O O O Si O O Si O Si Si O O Si O Si O O O O Si O O O O O Si O O Hf O O O O O O O O Hf Hf O Hf O O Hf O O O O O O O O O Hf Hf Hf Hf Hf Hf Hf O Hf O O O O O Hf Hf Hf Hf O O O Hf O O O Hf O O O Hf O O O O O Hf Hf O O O O Hf O Hf O O O O Bi Bi O O Bi O O Bi", "tags": "0010100110000100011111110000010100001110001101101101011001100100011011102112212211121121212121122212121112211112112122112222112222121221121212211111111111", "positions_angstrom": [[4.132, 8.754, 5.834], [2.688, 8.373, 5.132], [0.186, 6.058, 14.188], [7.721, 10.191, 6.195], [9.302, 6.843, 13.793], [3.812, 10.216, 6.442], [1.936, 1.716, 5.952], [4.02, 2.997, 10.084], [7.428, 8.06, 12.372], [5.612, 3.394, 6.546], [0.353, 2.418, 8.042], [10.269, 0.332, 6.548], [8.254, 7.881, 8.369], [9.527, 2.752, 10.236], [8.756, 3.938, 7.804], [3.432, 5.638, 8.252], [9.342, 2.672, 8.635], [1.609, 2.085, 10.372], [0.667, 4.539, 11.066], [6.069, 1.367, 9.879], [5.599, 7.63, 9.968], [6.481, 3.905, 10.555], [5.739, 9.19, 10.416], [1.582, 6.738, 10.141], [0.407, 1.832, 6.504], [3.043, 1.366, 8.222], [9.001, 9.326, 8.352], [4.945, 4.82, 6.122], [0.233, 7.231, 5.453], [1.095, 6.408, 12.825], [9.237, 6.753, 5.892], [3.996, 7.646, 9.449], [8.638, 3.799, 6.177], [2.546, 6.866, 8.877], [3.883, 5.871, 6.697], [1.753, 7.31, 5.979], [0.6, 6.131, 11.275], [5.349, 0.218, 10.796], [3.752, 0.451, 10.58], [9.83, 2.774, 5.676], [2.514, 5.866, 5.802], [5.71, 3.415, 8.15], [0.421, 2.416, 12.608], [8.356, 8.882, 16.135], [7.04, 8.724, 5.976], [5.903, 0.332, 12.327], [10.454, 8.162, 18.374], [8.46, 1.379, 8.158], [5.589, 2.915, 9.664], [2.3, 10.357, 12.968], [4.424, 7.41, 6.722], [8.508, 6.883, 12.353], [5.634, 8.903, 5.172], [6.324, 5.059, 11.661], [0.422, 2.921, 11.083], [9.16, 6.843, 7.515], [8.917, 5.226, 5.464], [3.055, 1.707, 9.809], [7.292, 7.334, 9.62], [3.354, 1.25, 6.653], [6.888, 8.104, 7.497], [9.685, 6.921, 11.186], [7.098, 3.296, 5.88], [4.581, 2.198, 6.142], [8.854, 0.055, 7.308], [10.374, 4.471, 14.435], [10.338, 5.525, 18.171], [1.863, 7.658, 7.599], [3.6, 1.686, 16.937], [5.52, 6.386, 11.059], [3.239, 9.474, 13.942], [8.114, 7.74, 5.229], [9.087, 1.544, 22.814], [6.791, 10.226, 18.721], [4.638, 3.978, 16.362], [6.278, 1.541, 22.864], [9.088, 5.046, 22.811], [7.676, 8.498, 19.299], [1.348, 3.292, 21.052], [3.844, 8.542, 22.815], [2.827, 7.111, 17.158], [1.718, 3.605, 16.381], [10.282, 4.439, 16.636], [10.382, 10.29, 22.44], [8.22, 7.374, 16.772], [1.442, 1.703, 17.321], [3.838, 1.548, 22.81], [10.216, 2.66, 17.789], [7.716, 1.543, 21.341], [1.843, 10.204, 17.392], [3.879, 6.792, 20.855], [4.506, 10.18, 14.725], [9.094, 8.544, 22.814], [5.664, 6.37, 17.722], [7.929, 5.164, 19.286], [3.835, 5.046, 22.815], [6.277, 5.042, 22.865], [3.873, 3.299, 20.855], [6.109, 9.178, 13.383], [5.132, 6.793, 22.441], [4.138, 7.057, 18.724], [2.467, 5.044, 21.339], [8.241, 3.297, 18.623], [8.943, 6.935, 18.709], [3.113, 5.295, 16.258], [6.598, 3.293, 21.051], [10.385, 6.793, 22.436], [0.731, 6.451, 15.676], [2.492, 1.673, 19.141], [7.814, 1.436, 19.249], [9.974, 9.118, 15.79], [9.124, 3.292, 20.857], [4.425, 3.047, 18.471], [1.529, 3.0, 14.198], [7.715, 5.043, 21.34], [3.548, 10.325, 18.705], [9.127, 10.291, 20.857], [1.029, 5.043, 22.862], [5.175, 1.069, 18.873], [1.16, 8.328, 16.916], [1.028, 1.542, 22.868], [6.284, 8.544, 22.866], [6.602, 10.292, 21.049], [5.128, 3.293, 22.438], [8.331, 4.099, 16.698], [5.07, 9.01, 18.353], [6.603, 6.794, 21.054], [5.135, 10.291, 22.439], [1.352, 10.293, 21.052], [3.878, 10.29, 20.858], [6.279, 3.388, 18.206], [9.128, 6.794, 20.854], [3.314, 2.28, 13.977], [2.471, 8.544, 21.341], [2.464, 1.543, 21.341], [2.015, 8.883, 14.898], [2.508, 4.795, 14.333], [1.354, 6.795, 21.047], [4.457, 6.332, 15.057], [10.378, 3.292, 22.441], [2.724, 8.537, 19.28], [7.72, 8.543, 21.342], [1.035, 8.541, 22.864], [3.442, 4.951, 18.56], [7.809, 5.444, 12.147], [0.86, 1.353, 15.28], [4.861, 1.862, 15.199], [6.437, 5.445, 16.1], [5.437, 4.618, 12.928], [7.397, 9.079, 14.829], [0.414, 10.204, 13.966], [7.807, 10.093, 17.062], [4.21, 8.388, 13.126], [3.788, 5.995, 13.08]]}, "structure_after_r2SCAN": {"cell_angstrom": [10.5, 10.5, 28.0], "elements": "Si O Si O O O O O O Si O O Si O O O Si O O O Si O O O Si O O O O O Si O Si Si Si Si Si Si O O O O O Si Si O O O Si O O Si O Si Si O O Si O Si O O O O Si O O O O O Si O O Hf O O O O O O O O Hf Hf O Hf O O Hf O O O O O O O O O Hf Hf Hf Hf Hf Hf Hf O Hf O O O O O Hf Hf Hf Hf O O O Hf O O O Hf O O O Hf O O O O O Hf Hf O O O O Hf O Hf O O O O Bi Bi O O Bi O O Bi", "tags": "0010100110000100011111110000010100001110001101101101011001100100011011102112212211121121212121122212121112211112112122112222112222121221121212211111111111", "positions_angstrom": [[4.132, 8.754, 5.834], [2.688, 8.373, 5.132], [0.147, 6.151, 14.174], [7.721, 10.191, 6.195], [9.287, 6.983, 13.791], [3.812, 10.216, 6.442], [1.936, 1.716, 5.952], [3.997, 3.041, 10.063], [7.347, 8.113, 12.411], [5.612, 3.394, 6.546], [0.353, 2.418, 8.042], [10.269, 0.332, 6.548], [8.254, 7.881, 8.369], [9.511, 2.763, 10.231], [8.756, 3.938, 7.804], [3.432, 5.638, 8.252], [9.342, 2.672, 8.635], [1.591, 2.15, 10.362], [0.608, 4.591, 11.058], [6.051, 1.415, 9.886], [5.588, 7.664, 9.978], [6.438, 3.967, 10.58], [5.719, 9.242, 10.345], [1.538, 6.75, 10.108], [0.407, 1.832, 6.504], [3.043, 1.366, 8.222], [9.001, 9.326, 8.352], [4.945, 4.82, 6.122], [0.233, 7.231, 5.453], [1.046, 6.495, 12.797], [9.237, 6.753, 5.892], [3.982, 7.656, 9.444], [8.638, 3.799, 6.177], [2.546, 6.866, 8.877], [3.883, 5.871, 6.697], [1.753, 7.31, 5.979], [0.544, 6.186, 11.26], [5.328, 0.252, 10.783], [3.729, 0.498, 10.588], [9.83, 2.774, 5.676], [2.514, 5.866, 5.802], [5.71, 3.415, 8.15], [0.374, 2.473, 12.605], [8.288, 9.124, 16.194], [7.04, 8.724, 5.976], [5.876, 0.363, 12.308], [10.318, 8.329, 18.522], [8.46, 1.379, 8.158], [5.572, 2.961, 9.68], [2.283, 10.403, 13.028], [4.424, 7.41, 6.722], [8.459, 6.959, 12.375], [5.634, 8.903, 5.172], [6.28, 5.117, 11.703], [0.398, 2.97, 11.084], [9.16, 6.843, 7.515], [8.917, 5.226, 5.464], [3.037, 1.747, 9.807], [7.283, 7.358, 9.62], [3.354, 1.25, 6.653], [6.888, 8.104, 7.497], [9.62, 6.966, 11.175], [7.098, 3.296, 5.88], [4.581, 2.198, 6.142], [8.854, 0.055, 7.308], [10.246, 4.584, 14.419], [10.115, 5.717, 18.141], [1.863, 7.658, 7.599], [3.44, 1.755, 17.008], [5.495, 6.44, 11.075], [3.212, 9.565, 14.046], [8.114, 7.74, 5.229], [8.901, 1.791, 22.848], [6.634, 10.457, 18.745], [4.283, 4.085, 16.505], [6.092, 1.789, 22.899], [8.902, 5.294, 22.846], [7.498, 8.746, 19.329], [1.162, 3.54, 21.087], [3.657, 8.79, 22.85], [2.684, 7.294, 17.207], [1.534, 3.751, 16.396], [10.121, 4.607, 16.631], [10.196, 10.538, 22.475], [8.114, 7.633, 16.818], [1.261, 1.897, 17.385], [3.652, 1.796, 22.844], [10.076, 2.868, 17.889], [7.53, 1.791, 21.376], [1.64, 10.425, 17.521], [3.693, 7.039, 20.89], [4.489, 10.315, 14.781], [8.908, 8.792, 22.849], [5.582, 6.632, 17.911], [7.76, 5.385, 19.308], [3.649, 5.294, 22.85], [6.091, 5.289, 22.9], [3.687, 3.547, 20.89], [6.088, 9.287, 13.453], [4.946, 7.04, 22.475], [3.965, 7.253, 18.778], [2.281, 5.292, 21.374], [8.159, 3.515, 18.691], [8.75, 7.164, 18.74], [2.853, 5.506, 16.252], [6.412, 3.541, 21.086], [10.199, 7.04, 22.471], [0.694, 6.534, 15.672], [2.34, 1.96, 19.175], [7.621, 1.701, 19.269], [9.925, 9.312, 15.916], [8.938, 3.539, 20.892], [4.229, 3.262, 18.552], [1.405, 3.102, 14.228], [7.529, 5.291, 21.375], [3.41, 10.577, 18.75], [8.941, 10.539, 20.891], [0.843, 5.291, 22.897], [5.022, 1.371, 18.977], [1.055, 8.55, 17.105], [0.842, 1.789, 22.903], [6.098, 8.792, 22.901], [6.416, 10.54, 21.083], [4.942, 3.541, 22.473], [8.218, 4.162, 16.71], [4.912, 9.308, 18.338], [6.417, 7.042, 21.089], [4.949, 10.539, 22.474], [1.165, 10.541, 21.087], [3.692, 10.537, 20.892], [6.119, 3.724, 18.136], [8.942, 7.042, 20.889], [3.19, 2.374, 14.023], [2.284, 8.792, 21.376], [2.278, 1.791, 21.376], [1.99, 9.045, 15.048], [2.362, 4.899, 14.305], [1.168, 7.042, 21.081], [4.28, 6.402, 15.135], [10.192, 3.539, 22.476], [2.558, 8.776, 19.287], [7.534, 8.791, 21.377], [0.849, 8.789, 22.898], [3.276, 5.204, 18.674], [7.763, 5.512, 12.196], [0.724, 1.492, 15.329], [4.702, 1.99, 15.294], [6.202, 5.328, 16.469], [5.373, 4.687, 12.955], [7.466, 9.36, 14.804], [0.385, 10.284, 14.051], [7.685, 10.334, 17.098], [4.193, 8.462, 13.26], [3.74, 6.08, 13.132]]}, "run_times": ["melt and quench of 2 cells with the learned potential PET-MAD, 64 runs (154 atoms): 1,754 to 5,091 s each on 4 vCPUs (AMD EPYC, Intel Xeon).", "r²SCAN relaxation, 128 runs (154 atoms): 95 to 1,143 s each on 16 vCPUs (AMD EPYC, Intel Xeon).", "HSE06 single point, 4 runs (154 atoms): 344 to 1,081 s each on 16 vCPUs (AMD EPYC, Intel Xeon)."]}